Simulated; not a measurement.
{"formula": "Ba3In(BO3)3", "space_group": "R-3", "property": "quasiparticle band gap", "method": {"name": "G₀W₀ from r²SCAN, without phonons or spin–orbit coupling, but for the values that name the coupling", "program": "dft", "known_error": "In our tests on 25 oxides such as SnO₂, CaO and LaAlO₃, G₀W₀ from r²SCAN missed 12 measured band gaps by 0.4 eV on average, either way, and lay 0.3 above 13 edges of absorption."}, "notes": ["For the gap with spin–orbit coupling, each band edge is moved as the coupling moves it in r²SCAN.", "Excitons absorb light below this gap: by some tens of meV in a covalent semiconductor, by up to several tenths of an eV in an oxide, and by 1 to 4 eV where molecular ions or separate groups, such as NO₂⁻ or VO₄³⁻, hold them.", "The DFT code gives the quasiparticle levels, and our own scripts extrapolate them in plane waves and k-points and interpolate them onto a denser mesh of k-points.", "Coordinates of k are in the reciprocal axes of the conventional cell."], "caution": "Some of these results are doubtful; see the notes after them.", "structure": {"cell": {"a": 12.781, "c": 9.401}, "sites": [["Ba", "18f", 0.0388, 0.4701, 0.3055], ["In", "3a", 0, 0, 0], ["In", "3b", 0, 0, 0.5], ["B", "18f", 0.0553, 0.1864, 0.235], ["O", "18f", 0.0114, 0.2579, 0.1866], ["O", "18f", 0.032, 0.8834, 0.1451], ["O", "18f", 0.0496, 0.1621, 0.3799]], "relaxed_in": "r²SCAN", "starting_structure": "a calculated one from the Materials Project"}, "values": {"band_gap_eV": 6.4, "gap_type": "indirect", "valence_top_at": "zone-boundary point k = (0, 1, 0.5)", "conduction_bottom_at": "Γ", "least_direct_gap_eV": 6.57, "least_direct_gap_at": "Γ", "numerical_error_eV": 0.08, "quasiparticle_weight_at_valence_top": 0.78, "quasiparticle_weight_at_conduction_bottom": 0.85, "gap_between_the_same_states_in_r²SCAN_eV": 4.38, "gap_between_the_same_states_with_bare_exchange_eV": 14.1, "band_gap_with_spin_orbit_eV": 6.39, "least_direct_gap_with_spin_orbit_eV": 6.57}, "ground_state": {"method": "r²SCAN", "program": "dft", "energy_above_hull_meV_per_atom": 0, "band_gap_eV": 4.36, "magnetic_order": "none"}, "notes_on_the_results": {"notes": ["In r²SCAN the valence-band top is at a point near k = (0.3, 0.7, 0.2), where G₀W₀'s band is too near its own top to tell which is higher.", "On 16 k-points, with the screening and the empty bands cut off at 100 eV, G₀W₀'s gap is an unconverged 5.98 eV. Extrapolating the mesh, from 8 and 16 points, changes that by −0.01 eV. Extrapolating the basis, by runs with harder PAW files and cutoffs of up to 260 eV on a coarser mesh, and by a remainder that is fitted to higher cutoffs in small cells, changes it by +0.43 eV. The numerical error is about ±0.08 eV, mostly from the basis.", "Spin–orbit coupling changes r²SCAN's gap by under 0.02 eV."]}, "run_times": {"this_property": ["G₀W₀@r²SCAN quasiparticle energies with their ground state, 3 runs (32 atoms): from 26 s (2×2×2 k-mesh, 1,113 bands, 100 eV screening cutoff) to 57 s (1 k-point, 4,335 bands, 260 eV screening cutoff) on 16 vCPUs (AMD EPYC), summing to 2.0 min.", "G₀W₀@r²SCAN quasiparticle energies with their ground state, 3 runs (32 atoms, 1 k-point): from 18 s (1,113 bands, 100 eV screening cutoff) to 81 s (2,248 bands, 165 eV screening cutoff) on 4 vCPUs (AMD EPYC), summing to 2.2 min.", "r²SCAN single point with band energies, 2 runs (32 atoms, 3×3×3 k-mesh): 12 s (bands at 2 k-points) and 15 s (bands at 1 k-point) on 4 vCPUs (AMD EPYC).", "r²SCAN+SOC single point with band energies (32 atoms, 3×3×3 k-mesh, with a search for the band edges over many further k-points): 28 s on 16 vCPUs (AMD EPYC).", "Together these used 51 vCPU-minutes."]}}